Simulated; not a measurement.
{"formula": "Ca2FeOsO6", "space_group": "P2_1/c", "property": "band gap", "method": {"name": "HSE06, without phonons or spin–orbit coupling", "program": "dft", "known_error": "In our tests on 44 magnetic insulators of 3d metals, HSE06 missed the measured gap, mostly an edge of absorption, by 0.7 eV on average, and was usually too wide."}, "notes": ["The least direct gap is taken within one spin.", "Spin–orbit coupling, which is left out, may change this gap.", "An atomic sphere holds only a third to three quarters of a 4d or 5d ion's spin.", "Coordinates of k are in the reciprocal axes of the conventional cell.", "The remaining notes are on the crystal's structure and ground state.", "The magnetic orders were compared without spin–orbit coupling, which is strong on Os, and can change which is lowest.", "r²SCAN+U can choose the wrong magnetic order, or give one to a crystal that really has none."], "caution": "Some of these results are doubtful; see the notes after them.", "structure": {"cell": {"a": 5.372, "b": 5.528, "c": 9.359, "beta": 125.01}, "sites": [["Ca", "4e", 0.2366, 0.0534, 0.7493], ["Fe", "2a", 0, 0, 0], ["Os", "2d", 0.5, 0, 0.5], ["O", "4e", 0.16, 0.2005, 0.4539], ["O", "4e", 0.2557, 0.7085, 0.4522], ["O", "4e", 0.3439, 0.0265, 0.2536]], "relaxed_in": "r²SCAN+U (U = 2.5 eV on Fe)", "starting_structure": "a calculated one from the Materials Project"}, "values": {"band_gap_eV": 2.23, "gap_type": "between opposite spins", "valence_top_at": "zone-boundary point k = (0.5, 0.5, −0.5)", "conduction_bottom_at": "zone-boundary point k = (0.5, 0, 0)", "least_direct_gap_eV": 2.45, "least_direct_gap_at": "Γ", "band_gap_with_spin_orbit_eV": null, "sizes_of_the_largest_moments_within_atomic_spheres_μB": {"Fe": 4.0, "Os": 1.36}}, "measured": ["Measured: band gap 1.2 eV."], "ground_state": {"method": "r²SCAN+U", "program": "dft", "energy_above_hull_meV_per_atom": 0, "band_gap_eV": 1.04, "band_gap_with_spin_orbit_eV": 0.88, "magnetic_order": "ferrimagnetic"}, "notes_on_the_results": {"notes": ["The valence top is in the minority spin, and the conduction bottom in the other.", "HSE06 can hold up moments and open a false gap in a compound of a 4d or 5d metal that is really a metal, as many ruthenates and molybdates are.", "HSE06 with spin–orbit coupling isn't set up here for magnets. The change that the coupling makes in r²SCAN+U would leave a gap of 2.07 eV, but what it does to this partly filled shell there needn't hold in HSE06."]}, "run_times": {"this_property": ["HSE06 single point with band energies (20 atoms, 36 k-points, bands at 11 k-points, spin-polarised): 81 s on 16 vCPUs (AMD EPYC)."]}}